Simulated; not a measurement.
{"formula": "ZrPt", "space_group": "Cmcm", "property": "relaxed structure and ground state", "method": {"name": "r²SCAN", "program": "VASP 6.6.1", "in_general": "The crystal is relaxed with density functional theory in VASP, a plane-wave PAW code, using r²SCAN, a meta-GGA functional, with spin. DFT starts from a learned potential's guess (PET-MAD or PET-OMat) where that lies near the starting structure, and from the starting structure too where the guess goes far. A few collinear magnetic orders are tried wherever a moment survives, and the relaxation keeps the starting symmetry unless such an order lowers it. All this is at 0 K, for perfectly ordered crystals, without zero-point energy, spin–orbit coupling, a Hubbard U or long-range dispersion forces. VASP gives the energies, forces and stresses, and our own optimiser moves the atoms and the cell, with the stress corrected for the finite cutoff."}, "structure": {"cell": {"a": 3.443, "b": 10.398, "c": 4.276}, "sites": [["Zr", "4c", 0, 0.1412, 0.25], ["Pt", "4c", 0, 0.4076, 0.25]], "relaxed_in": "r²SCAN", "starting_structure": "a calculated one from the Materials Project", "before_relaxation": {"space_group": "Cmcm", "cell": {"a": 3.433, "b": 10.407, "c": 4.282}, "sites": [["Zr", "4c", 0, 0.1413, 0.25], ["Pt", "4c", 0, 0.4077, 0.25]]}}, "values": {"volume_Å3_per_atom": 19.14, "density_g_per_cm3": 12.42, "formation_energy_eV_per_atom": -1.211, "cohesive_energy_eV_per_atom": 6.88, "band_gap_eV": 0.0, "magnetic_order": "none"}, "notes_on_the_results": {"notes": ["Relaxed ZrPt: space group Cmcm, 4 atoms in the primitive cell, 19.14 Å³ per atom, 12.42 g/cm³", "Neighbours: Zr has 7 Pt (1 at 2.77, 4 at 2.79 and 2 at 2.98 Å) and 8 Zr (2 at 3.44, 4 at 3.56 and 2 at 3.63 Å). Pt has 7 Zr (1 at 2.77, 4 at 2.79 and 2 at 2.98 Å) and 2 Pt at 2.87 Å.", "Formation energy: −1.211 eV per atom, from ω-Zr (space group P6/mmm, lower in r²SCAN than its usual form) and fcc Pt (space group Fm-3m).", "Cohesive energy: 6.88 eV per atom, from free atoms. The elements' own are Zr 5.68, Pt 5.65. These all leave out spin–orbit coupling, which usually lowers a free atom's energy more than a bound one's, and so would probably lower the crystal's cohesive energy by up to about 0.32 eV per atom.", "Magnetism: no moments. No lower state came from starting with parallel spins.", "Band gap (r²SCAN): none, so it is a metal. The density of states at the Fermi level, averaged over about 0.1 eV, is 0.37 per eV per atom."]}, "run_times": {"this_calculation": ["VASP, r²SCAN single point, 3 runs (4 atoms, light settings): from 40 s (270 k-points) to 2.2 min (270 k-points, spin-polarised) on 4 vCPUs, summing to 3.5 min.", "The learned potential PET-OMat, finite-difference Hessian to precondition DFT's relaxation, 2 runs (4 atoms): 9 to 12 s each on 4 vCPUs (AMD EPYC).", "VASP, r²SCAN relaxation (4 atoms, 240 k-points, 3 steps): 2.6 min on 4 vCPUs (Intel Xeon).", "VASP, r²SCAN relaxation (4 atoms, 1,536 k-points, 3 steps): 6.4 min on 16 vCPUs (Intel Xeon).", "VASP, r²SCAN single point with band energies (4 atoms, 576 k-points, bands at 262 k-points): 1.7 min on 16 vCPUs (Intel Xeon).", "Together these used 2.6 vCPU-hours."]}}